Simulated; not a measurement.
{"formula": "Pb4I3Br5", "space_group": "P3m1", "property": "spin–orbit splittings at the band edges", "method": {"name": "r²SCAN with spin–orbit coupling", "program": "dft", "known_error": "In our tests on 11 semiconductors with no atom heavier than tellurium, r²SCAN's split-off energies were typically 5% under the measured ones (in Carrier and Wei, arXiv:cond-mat/0403409), while its gaps are usually too narrow, and its spin splittings have had only one test against measurement (Sakano et al., arXiv:1205.3005)."}, "notes": ["The bands, and so the gap, were made self-consistent with spin–orbit coupling, with no atom moved.", "The ground state's gap with the coupling is from another run, whose band edges were sought in another way.", "Coordinates of k are in the reciprocal axes of the conventional cell.", "The remaining notes are on the crystal's structure and ground state.", "Without spin–orbit coupling, the gap in r²SCAN+rVV10 of a halide of Tl or Pb is typically about 10% too narrow.", "With spin–orbit coupling a gap in r²SCAN+rVV10 is usually too narrow, so it needn't be nearer the real one than the gap without."], "values": {"r²SCAN_gap_without_the_coupling_eV": 2.6, "r²SCAN_gap_with_the_coupling_eV": 1.91, "valence_top_at": "near k = (0.02, 0.02, 0)", "conduction_bottom_at": "Γ", "valence_spin_splitting_meV": 45, "valence_spin_splitting_coefficient_α_eV_Å": 0.42, "conduction_spin_splitting_meV": 0, "conduction_spin_splitting_coefficient_α_eV_Å": "under 0.05"}, "structure": {"cell": {"a": 4.474, "c": 26.113}, "sites": [["Pb", "1a", 0, 0, 0], ["Pb", "1a", 0, 0, 0.2559], ["Pb", "1b", "1/3", "2/3", 0.4897], ["Pb", "1b", "1/3", "2/3", 0.745], ["I", "1a", 0, 0, 0.5637], ["I", "1a", 0, 0, 0.8189], ["I", "1b", "1/3", "2/3", 0.074], ["Br", "1b", "1/3", "2/3", 0.3177], ["Br", "1c", "2/3", "1/3", 0.1933], ["Br", "1c", "2/3", "1/3", 0.4278], ["Br", "1c", "2/3", "1/3", 0.6828], ["Br", "1c", "2/3", "1/3", 0.938]], "relaxed_in": "r²SCAN+rVV10", "starting_structure": "a calculated one from the Open Quantum Materials Database"}, "ground_state": {"method": "r²SCAN+rVV10", "program": "dft", "energy_above_hull_meV_per_atom": 28, "magnetic_order": "none"}, "notes_on_the_results": {"notes": ["Without the coupling, neither edge is a threefold level that lies clear of the other bands, so no split-off energy is given.", "Spins at the valence edge: the band's two branches lie 45 meV apart. The edge lies 0.059 Å⁻¹ from Γ, where time reversal makes them meet, and 11 meV higher than the band there. Near Γ they part by 2αk, with a linear coefficient α of 0.42 eV Å across [0 0 1] and next to nothing along it. The spins circle round the point at right angles to k, in Rashba's pattern. Their component along any one axis makes up at most 50% of their squared length, with each direction of k weighted by its splitting squared. Rashba's pattern makes up 100% of the spins' squared length, with the same weights.", "Spins at the conduction edge: the band's two branches lie within 1 meV of each other. Near Γ they have no splitting that is linear in k, or one with a coefficient under 0.05 eV Å."]}, "run_times": {"this_property": ["r²SCAN single point, 2 runs (12 atoms): 16 s (25 k-points) and 60 s (144 k-points) on 4 vCPUs (Intel Xeon).", "r²SCAN single point with band energies, 2 runs (12 atoms, 25 k-points): 34 s (bands at 14 k-points) and 42 s (bands at 26 k-points) on 4 vCPUs (Intel Xeon).", "r²SCAN+SOC single point with band energies (12 atoms, 25 k-points, with a search for the band edges over many further k-points): 55 s on 16 vCPUs (Intel Xeon).", "Together these used 25 vCPU-minutes."]}}